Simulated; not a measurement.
{"formula": "Ca2RuIrO6", "space_group": "C2/m", "property": "magnetic ground state among collinear orders", "method": {"name": "r²SCAN", "program": "The DFT code, and the DFT code for spin–orbit coupling, in r²SCAN's locally collinear form", "known_error": "On insulators without a U in our tests, it told rightly whether a magnet has a net moment or is an antiferromagnet in 124 of 135, missed measured ordered moments by 0.4 μB on average, and gave an order to 9 of 22 that really have none. Its competing phases and elements may have used one too. Put on one zero, their energies agreed within 0.13 meV per atom in nine of ten, but about one magnetic run in fifty ended in another state."}, "notes": ["The moments are spins alone, and a site's is that within a sphere whose radius is about 0.4 of its atom's shortest bond. That holds only a third to three quarters of a 4d or 5d ion's spin.", "A label such as O1 counts that element's sites, in the structure's order.", "The values with spin–orbit coupling rest on a further run, with no atom moved and the spins started along c. All the others leave it out.", "The ground state's two gaps alone don't show whether spin–orbit coupling has inverted the bands.", "The magnetic orders were compared without spin–orbit coupling, which is strong on Ru and Ir, and can change which is lowest."], "caution": "Some of these results are doubtful; see the notes after them.", "values": {"magnetic_order": "antiferromagnetic", "kind_of_order_is_decided_in_this_method": true, "net_moment_μB_per_formula_unit": 0.0, "site_moments_μB": {"Ru": [1.04, -1.04], "Ir": [0.36, -0.36], "O1": [0.03, -0.03], "O2": [0.07, -0.07]}, "with_spin_orbit": {"sizes_of_spin_moments_μB": {"Ru": 1.04, "Ir": 0.28}}, "without_it_on_the_same_k_points": {"sizes_of_spin_moments_μB": {"Ru": 1.05, "Ir": 0.36}}, "list_of_orders": [{"order": "the ground state's order (spins opposed in all of the Ru–Ru pairs at 3.14 Å, all of the Ir–Ru pairs at 3.65 Å and half of the Ru–Ru pairs at 5.15 Å)", "energy_meV_per_magnetic_atom": -7.7}, {"order": "Ir opposed to Ru (spins opposed in none of the Ru–Ru pairs at 3.14 Å, all of the Ir–Ru pairs at 3.65 Å and none of the Ru–Ru pairs at 5.15 Å)", "energy_meV_per_magnetic_atom": -2.3}, {"order": "spins opposed in none of the Ru–Ru pairs at 3.14 Å, all of the Ir–Ru pairs at 3.65 Å and all of the Ru–Ru pairs at 5.15 Å", "energy_meV_per_magnetic_atom": -1.6}, {"order": "parallel spins (0.5 μB on Ir)", "energy_meV_per_magnetic_atom": 0}]}, "structure": {"cell": {"a": 9.762, "b": 3.158, "c": 7.287, "beta": 90.13}, "sites": [["Ca", "4i", 0.249, 0, 0.7519], ["Ru", "2a", 0, 0, 0], ["Ir", "2c", 0, 0, 0.5], ["O", "4i", 0.0743, 0, 0.2486], ["O", "4i", 0.3736, 0, 0.4517], ["O", "4i", 0.3732, 0, 0.052]], "relaxed_in": "r²SCAN", "starting_structure": "a calculated one, made by putting other elements into a structure from the Materials Project or the Crystallography Open Database and relaxing it with the learned potential PET-OMat"}, "ground_state": {"method": "r²SCAN", "program": "The DFT code, and the DFT code for spin–orbit coupling, in r²SCAN's locally collinear form", "energy_above_hull_meV_per_atom": 6}, "notes_on_the_results": {"notes": ["By their coarse meshes of k-points, the list's energies can be several meV off.", "Spins are opposed in all of the Ir–Ir pairs at 3.16 Å and in all of the Ru–Ru pairs at 3.16 Å.", "This is the lowest state found from 11 collinear starts. The list's distances and energies, per Ru or Ir atom, are from rougher runs with fewer k-points, on the structure relaxed from parallel spins. With the two compared states relaxed and with the full k-points, this state lies 25 meV per Ru or Ir atom below parallel spins. The list leaves out further states, from +1.2 up.", "In its magnetic order, a distortion strains the crystal by up to 0.5% and shifts atoms by up to 0.02 Å, which is averaged out in the structure that is given. Before that averaging, Ir has 6 O (2 at 1.97, 2 at 2.02 and 2 at 2.05 Å).", "Without a U, the gap in r²SCAN of a compound with moments on an open d shell can be several times too narrow.", "The two runs' gaps are 0.28 eV with the coupling and 0.18 eV without it. The gap with the coupling is given as it stands, so its difference from the ground state's own gap includes the change of PAW data. With the coupling, single spins ended up to 25° from their starting order and axis, so its changes include that. The spins' common axis was held where it started, and another may be lower in energy.", "With spin–orbit coupling, Ir's spin density can point many ways within each atom, and r²SCAN has no unique form for that. The run with it takes the locally collinear form, which follows the spin's direction at each point. The gap and Ir's spin can depend strongly on that choice, and on the code. The projected form, which is the DFT code's default and takes only the spin along one axis, tends to give narrower gaps, and the multicollinear form wider ones. None is known to be the most accurate.", "The integral of the spin density's size, whatever its direction, is 2.43 μB per formula unit with the coupling and 2.39 without it."]}}